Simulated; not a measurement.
{"formula": "Cu2In2SeS3", "space_group": "C2", "property": "point defect", "of": {"defect": "Mg on Cu's site"}, "method": {"name": "HSE06 supercell at one k-point, with the atoms held where r²SCAN left them after a search in PBEsol, and corrected for its size", "program": "VASP 6.6.1, with our DFT code for the band gap and the permittivities, and pydefect 0.10.1 for the correction", "known_error": "Twenty donors' levels were 0.13 eV from measured ones on average, but the eight deeper than 0.1 eV were 0.3 off and the worst 1.2."}, "notes": ["Charges from +1 to −1 were calculated, in a supercell of 48 atoms whose images lie 10.5 Å apart. There, at one mean-value k-point, away from Γ, VASP relaxed eight defect structures with PBEsol, and then, with r²SCAN, the best at each charge that the defect held. A relaxation stops, often at its first step in the second functional, once it is predicted to gain under 4 meV more in the first or 8 meV in the second, and that gain is counted. One that runs out of steps may have up to 50 meV left. The size correction (after Kumagai and Oba) uses a static permittivity of 11.1 to 11.9 by axis, from our DFT code's perturbation theory with r²SCAN. That functional gives this crystal a direct gap of only 0.29 eV, so the permittivity is a rough one, from a coarse k-mesh that avoids the points of high symmetry.", "Only the nearest neighbours are listed, so longer bonds may be left out.", "A shallow level's depth isn't the hybrid's own, since the model takes its mass and permittivity from the study in r²SCAN.", "The remaining notes are on the crystal's structure and ground state.", "r²SCAN puts Cu's and Ag's filled d levels too high, so such a compound's gap is typically 0.6 to 1.1 eV too narrow, and can close."], "caution": "Some of these results are doubtful; see the notes after them.", "structure": {"cell": {"a": 12.565, "b": 5.593, "c": 5.586, "beta": 116.28}, "sites": [["Cu", "4c", 0.1324, 0, 0.3984], ["In", "4c", 0.1263, 0.4805, 0.8717], ["Se", "2a", 0, 0.7727, 0], ["S", "2b", 0, 0.2086, 0.5], ["S", "4c", 0.25, 0.7368, 0.7243]], "relaxed_in": "r²SCAN", "starting_structure": "a calculated one from the Open Quantum Materials Database"}, "values": {"host_band_gap_eV": 1.09, "stable_charges": [1, 0], "transition_levels": [{"charges": "+1/0", "above_valence_band_eV": 1.08, "below_conduction_band_eV": 0.01, "kind": "shallow donor"}]}, "ground_state": {"method": "r²SCAN", "program": "our DFT code", "energy_above_hull_meV_per_atom": 3, "magnetic_order": "none"}, "notes_on_the_results": {"notes": ["VASP then ran HSE06 on two of the defect's structures and on the perfect cell, with the atoms held. Those are the states that were stable in r²SCAN or might become so, and the hybrid hasn't tested any other charge. The valence-band top is the perfect cell's highest level, moved by r²SCAN's step from its k-point to the true top, and the gap of 1.1 eV is HSE06's by our DFT code.", "As the Fermi level rises through the gap, the defect's charge goes from +1 to 0. (+1/0) is shallow: no deeper state of its electron was found, and a hydrogen-like model with a calculated band mass of 0.11 free-electron masses binds it by roughly 0.011 eV. No negative state was found to be stable in the gap.", "Counting from the valence-band top, the study from r²SCAN's energies, in the same gap, has (+1/0) shallow, about 0.011 eV from the conduction-band bottom by a hydrogen-like model.", "At a charge of +1, it has 3 S at 2.43 Å and 1 Se at 2.53 Å, where Cu had 3 S at 2.30 Å and 1 Se at 2.46 Å.", "In HSE06 some of the charge is in a band at a charge of 0, so that state is left out.", "At a charge of −1 the extra electrons spread widely from each of the search's usual starting structures that settled in PBEsol, whose conduction band lies too low. So four distorted starting structures were relaxed again at a k-point where that band lies 0.56 eV higher. None gave a settled structure with those electrons localised in the gap. A DX centre isn't ruled out.", "These further numbers aren't settled. A state at a charge of 0 isn't counted, since some of the charge is in a band. If it is counted, then by HSE06's own states, at +1 and 0, (+1/0) lies 0.64 eV inside the conduction band. The energy of so spread an electron depends on the cell. At its one k-point, the perfect crystal's lowest empty level lies 0.89 eV above the conduction-band bottom, and the electron gains up to 0.12 eV by exchange with itself."]}, "run_times": {"this_property": ["Our DFT code, r²SCAN single point (8 atoms, 48 k-points): 8 s on 4 vCPUs (AMD EPYC).", "Our DFT code, HSE06 single point (8 atoms, 100 k-points): 77 s on 16 vCPUs (AMD EPYC).", "Our DFT code, r²SCAN single point with band energies (8 atoms, 135 k-points, bands at 4 k-points): 17 s on 4 vCPUs (AMD EPYC).", "Our DFT code, r²SCAN DFPT permittivity and Born charges with their ground state (8 atoms, 48 k-points): 1.9 min on 16 vCPUs (AMD EPYC).", "Our DFT code, r²SCAN DFPT Γ-point phonons with their ground state (8 atoms, 48 k-points): 12 min on 16 vCPUs (AMD EPYC).", "pydefect, finite-size charge corrections, 8 runs: 1 to 4 s each on 4 vCPUs, summing to 13 s.", "Its runs, timed or not, include those on the perfect crystal, and the semilocal search for the defect's structures."]}}